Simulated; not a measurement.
{"formula": "Y3Ga9Al2", "space_group": "Immm", "property": "optical response and colour of a metal", "method": {"name": "r²SCAN", "program": "dft", "known_error": "In our tests on 21 metals, its reflectance near 633 nm missed the measured one by 4 percentage points in the median, but by 19 to 28 in copper, TiN and AuAl₂, and in an earlier test by 38 in VN."}, "notes": ["The spectrum is that of independent particles, without local fields or spin–orbit coupling. The free electrons' damping isn't calculated, but taken as 0.1 eV. The transitions between bands are smeared by 0.1 eV, and their lifetimes, which would smooth peaks and dips, are left out.", "A reflectance is a flat surface's at normal incidence, and the colour is that of its mirror reflection in daylight. They and ε are means over polarisations. The film is free-standing and has that mean ε, and the sunlight is AM1.5G. The sphere is far smaller than the wavelength, and a value for a range is a mean over photon energy.", "The lowest plasmon is taken as the first energy at which ε₁ rises through zero with an ε₂ under 2, or under 5 if that zero is sharp. The strongest peak of energy loss can lie far higher. Over 8 eV ε₁ often grazes zero, so the plasmon can be many eV wide, and another zero could have counted. Its energy hasn't been tested against measurement."], "structure": {"cell": {"a": 4.158, "b": 9.796, "c": 12.888}, "sites": [["Y", "2a", 0, 0, 0], ["Y", "4i", 0, 0, 0.3206], ["Ga", "2d", 0.5, 0, 0.5], ["Ga", "8l", 0, 0.2743, 0.1387], ["Ga", "8l", 0, 0.3726, 0.3325], ["Al", "4h", 0, 0.2209, 0.5]], "relaxed_in": "r²SCAN", "starting_structure": "a calculated one from the Alexandria database"}, "values": {"unscreened_plasma_energy_of_free_electrons_eV": 4.4, "least_unscreened_plasma_energy_over_polarisations_eV": 3.65, "polarisation_of_plasmon_and_onset": "along c", "lowest_plasmon_eV": 14.31, "interband_onset_eV": null, "reflectance_percent": {"450 nm": 64, "550 nm": 65, "633 nm": 67, "650 nm": 68}, "permittivity_at_633_nm": {"ε1": -11, "ε2": 31}, "interband_ε2": {"0.5 eV": 103, "0.75 eV": 80, "1 eV": 66, "1.25 eV": 53, "1.5 eV": 41, "2 eV": 30, "3 eV": 20, "5 eV": 6.7}, "plasmonic_quality_−ε1/ε2_at_633_nm": 0.35, "colour_CIELAB": {"L*": 85, "a*": 1, "b*": 1, "C*": 1}, "sunlight_absorbed_by_an_opaque_piece_percent": 30, "daylight_through_a_10_nm_film_percent": 14, "width_of_hyperbolic_range_eV": 0.0, "absorption_of_a_small_sphere_in_water_um2_per_um3": {"400 to 700 nm": 10, "700 to 1350 nm": 3.0}, "mean_interband_ε2_from_800_to_2500_nm": 66}, "ground_state": {"method": "r²SCAN", "program": "dft", "energy_above_hull_meV_per_atom": 31, "magnetic_order": "none"}, "notes_on_the_results": {"notes": ["The free electrons' plasma energy is 4.40 eV (3.6 along a, 4.4 along b and 5.0 along c). The plasmon is given for light polarised along c, where the crystal conducts best. With the transitions between bands, the lowest plasmon lies at 14.31 eV, where that polarisation's ε₁ rises through zero and ε₂, with the free electrons' part, is 0.13.", "For light polarised along c, the ε₂ of the transitions between bands is already over 1 at 0.3 eV, the lowest energy that is looked at, so no onset is given. A clear window, in which it stays under 1 just above the plasmon, is looked for only where the plasmon lies under 5 eV.", "At 633 nm, depending on the polarisation, it reflects 63% along a, 70% along b and 69% along c, a contrast of 7 points.", "The absorption of a small sphere of it in water has no strong, clear peak between 0.5 and 5 eV, but rises to 59 μm² per μm³ by 5 eV. The sphere's plasmon needs ε₁ near −3.5 and a small ε₂."]}, "run_times": {"this_property": ["r²SCAN single point with independent-particle optics (14 atoms, 288 k-points, 144-point k-mesh for the optics, 172 bands, k·p interpolation between the k-points): 50 s on 16 vCPUs (AMD EPYC)."]}}